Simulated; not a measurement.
{"step": "Al(N(CH3)2)F* → AlF* + N(CH3)2*", "face": "γ-TiAl(110)", "about": "Part of a network of reactions for the thermal atomic layer deposition of TiAl on itself. The slab was cut from the crystal at rev-vdW-DF2's lattice (a = 2.808, c = 4.064 Å), and is 8.4 Å thick, with its lowest 57% of atoms held and Al outermost. Its indices are those of the usual four-atom cell, whose a is √2 times that one. In rev-vdW-DF2 it had the lowest surface energy, by only 1 to 3%, of 8 endings of 5 low-index faces that aren't polar, each in its smallest cell, at chemical potentials midway between those of the film's equilibria with its two neighbouring solids. In rev-vdW-DF2's tests of this slab with Cl, CO and an adatom, a finer k-mesh than the energies' moved an energy of adsorption by up to 0.02 eV (1.3%), a wider cell (where the site was the same) by 0.02 eV (1.4%), and more held layers by 0.09 eV (6.0%), where the percentages are of those energies' mean size. The film is taken to be this form of the crystal, though it may grow in another, or be amorphous. The clean slab has no moment in rev-vdW-DF2, but r²SCAN+rVV10 has a magnetic state that is 5 meV an atom lower, which isn't used.", "method": "Plane-wave PAW DFT in our DFT code. rev-vdW-DF2 made the structures and vibrations, from starts that learned potentials proposed, and r²SCAN+rVV10, optB88-vdW and RPBE are single points on those structures. optB88-vdW is close kin to rev-vdW-DF2, so their agreement shows little, and RPBE has no dispersion, so it binds large fragments too weakly. A star marks what is adsorbed. Each fragment is alone in its cell on a clean face, where a film that grows is crowded and rough. Energies are electronic, with no zero-point energy unless they say so. The slab is Al48Ti36, with its lowest 48 atoms held, in a cell of 1.37 nm² by 25 Å, with a dipole correction. Its k-mesh is 2×2 shifted for structures and 3×3 for energies, which are extrapolated from a Gaussian smearing of 0.2 eV. Each energy had a search for lower electronic states. rev-vdW-DF2's also tested for a magnet, and the other methods have spin only where it found one. Wavenumbers are with the slab held still, so by the reduced mass the stretch of a bond to one of its atoms is too low, by up to about half where that atom is much the lighter. Reactants and products are each at their lowest found, and apart, from runs that aren't among those timed here. Atoms count as bonded within 1.22 times the sum of their covalent radii plus 0.1 Å, and hollows of different stacking aren't told apart.", "search": "The learned potential PET-MAD began 18 scans and 40 guesses with the bonds half made, and refined the lowest, which it also tried at 24 other places. Another learned potential climbed from 32 copies of the lowest tops. DFT tried 2 of the lowest paths, and a lower one may exist. Moves between sites and conformers are taken to be faster than the step. One calculator jumped between all these structures, which is the likely cause of any warning on its trajectory's energy.", "known_errors": ["Against 15 barriers of small molecules on Ru, Rh, Ir and NiAl, derived from measurements (three are those of functionals that match molecular beams, one of them RPBE), the mean absolute error was 0.41 eV (46% of the mean size) in rev-vdW-DF2, 0.50 (55%) in r²SCAN+rVV10, 0.35 (39%) in optB88-vdW and 0.16 (18%) in RPBE. On average rev-vdW-DF2 put the 7 from the gas 0.56 eV (77%) too low, the 5 splittings on the surface 0.29 eV (31%) too low and the 3 recombinations 0.28 eV (22%) too high. In rev-vdW-DF2, 29 differences between them of over 0.2 eV (0.87 on average) were 58% off, and 86% had the right sign. So rev-vdW-DF2 missed our pass mark (0.2 eV and 25%, with differences under 50% off and 85% right in sign). RPBE met it. Trends between faces are barely tested. No measured case had a halogen, a precursor or a large ligand, or was on Mo or a silicide.", "In all 26 whole reactions that were checked against tabulated enthalpies (of metal halides, carbonyls and RuO₄), all four methods put the way from the gaseous precursor to the film too far uphill, by a mean 1.6 to 1.9 eV a molecule (47% to 57% of the mean size). Their spread doesn't show this error, and how it's shared among the steps is unknown.", "A random 162 steps were searched again on PET-MAD alone, about three times as hard and from another seed. In rev-vdW-DF2 its top was over 0.1 eV lower (about 14% of a typical barrier) in 24, and that much higher in 11. Only 10 of the lower ones were converged saddles that lead to the products, and those were at most 0.5 eV lower.", "As a test of the program alone, VASP made r²SCAN+rVV10 single points on the same structures for 1099 steps of smaller fragments without spin. Its barriers differed from our DFT code's by a mean 0.004 eV (0.6% of their mean size), and by at most 0.03."], "outcome": "The top is a saddle that was converged on DFT's forces, with a negative curvature along its mode. DFT relaxations from its two sides gave the structures before and after it. Those could stop at 0.05 eV/Å, so either may be a shelf and no true minimum.", "top_above_the_reactants_eV": {"rev-vdW-DF2": 0.89, "r²SCAN+rVV10": 0.99, "optB88-vdW": 0.89, "RPBE": 0.84, "range": "0.15 eV, 17% of their mean size (0.10 eV without RPBE)"}, "reaction_energy_eV": {"rev-vdW-DF2": 0.41, "r²SCAN+rVV10": 0.48, "optB88-vdW": 0.43, "RPBE": 0.45, "range": "0.07 eV, 16% of their mean size (0.07 eV without RPBE)", "signs": "agree"}, "rates": {"about": "By transition-state theory, at kT/h over the highest in free energy of the top and the two sides, with no tunnelling, diffusion or count of equivalent paths. Where two fragments meet, a constant is per site, and is to be multiplied by both coverages. The adsorbate's atoms vibrate harmonically on a rigid slab, with imaginary modes and those under 50 cm⁻¹ raised to that, which understates the entropy of what is loosely bound.", "°C": [200, 300, 400], "forward": {"rev-vdW-DF2_zero_point_change_to_the_top_eV": -0.04, "rev-vdW-DF2_prefactor_over_the_top_at_300_°C_per_s": "1.4e+13", "log10_rate_constant_per_s": {"rev-vdW-DF2": [4.1, 5.7, 6.9], "r²SCAN+rVV10": [3.0, 4.8, 6.1], "optB88-vdW": [4.1, 5.7, 6.8], "RPBE": [4.6, 6.1, 7.2], "range": [1.6, 1.3, 1.1], "range_without_RPBE": [1.1, 0.9, 0.8]}}, "backward": {"rev-vdW-DF2_zero_point_change_to_the_top_eV": -0.03, "rev-vdW-DF2_prefactor_over_the_top_at_300_°C_per_s": "7.5e+12", "log10_rate_constant_per_s": {"rev-vdW-DF2": [8.0, 8.9, 9.5], "r²SCAN+rVV10": [7.7, 8.6, 9.3], "optB88-vdW": [8.2, 9.0, 9.6], "RPBE": [9.0, 9.7, 10.2], "range": [1.3, 1.1, 0.9], "range_without_RPBE": [0.5, 0.4, 0.3]}}}, "in_rev-vdW-DF2": {"apart": {"Al(N(CH3)2)F*": "Al to 4 Al and 1 Ti; N to 1 Al", "AlF*": "Al to 4 Al and 1 Ti", "N(CH3)2*": "N to 2 Al"}, "along_the_path": {"before": {"eV_against_the_top_on_the_structures_mesh": -0.88, "parting_Al1–N6_Å": 1.97, "bonded": "Al to 4 Al and 1 Ti; N to 1 Al"}, "top": {"eV_against_the_top_on_the_structures_mesh": 0.0, "parting_Al1–N6_Å": 3.29, "bonded": "Al to 4 Al and 1 Ti; N to 1 Al"}, "after": {"eV_against_the_top_on_the_structures_mesh": -0.53, "parting_Al1–N6_Å": 3.94, "bonded": "Al to 4 Al and 2 Ti; N to 2 Al"}}, "at_the_top": {"bonds_to_the_slab_Å": {"Al1–Ti(s)": [2.54], "Al1–Al(s)": [2.72, 2.73, 2.96, 3.0], "N6–Al(s)": [1.86]}, "own_bonds_Å": {"C2–N6": 1.46, "N6–C7": 1.45, "Al1–F11": 1.67}, "bader_charge_e": -1.04, "bader_charges_e": {"Al1": 0.58, "C2": 0.32, "N6": -1.36, "C7": 0.34, "F11": -0.88}, "work_function_eV": {"clean": 4.29, "with_it": 4.43}, "d_band_centre_of_the_bonded_atoms_when_clean_eV": 1.13, "largest_move_of_a_slab_atom_Å": 0.24, "wavenumbers_cm-1": "75i 60 76 88 112 133 143 202 209 215 231 263 286 491 785 935 1036 1063 1108 1135 1223 1383 1404 1413 1425 1434 1455 2860 2864 2897 2910 2974 2975", "structure_Å": "Al1 0.00 0.00 1.20; C2 1.05 -2.93 2.74; H3 1.33 -3.91 3.19; H4 0.74 -2.27 3.57; H5 0.18 -3.10 2.09; N6 2.16 -2.36 1.99; C7 3.31 -2.14 2.86; H8 4.14 -1.70 2.29; H9 3.05 -1.45 3.69; H10 3.66 -3.09 3.31; F11 -0.04 0.13 2.87; Ti(s) 0.08 -0.40 -1.31; Al(s) 2.21 1.04 -0.03; Al(s) -2.21 1.02 -0.02; Al(s) -2.09 -1.77 -0.02; Al(s) 2.14 -1.79 0.22"}}, "run_times": ["a search for a fragment's poses with the learned potential PET-MAD (95 atoms): 937 s on 16 vCPUs (AMD EPYC).", "a search for a step's saddles with the learned potential PET-MAD (95 atoms): 1,326 s on 16 vCPUs (AMD EPYC).", "rev-vdW-DF2 search for a saddle and its ends in our DFT code, with the learned potential PET-MAD choosing the steps (95 atoms): 461 s on 16 vCPUs (AMD EPYC).", "rev-vdW-DF2 relaxation of a slab in our DFT code (84 atoms): 24 s on 16 vCPUs (AMD EPYC).", "rev-vdW-DF2 single point on a slab in our DFT code, with a search for lower electronic states, 3 runs (84 to 95 atoms): 22 to 260 s each on 16 vCPUs (AMD EPYC).", "r²SCAN+rVV10 single point on a slab in our DFT code, with a search for lower electronic states, 2 runs (84 to 95 atoms): 85 to 241 s each on 16 vCPUs (AMD EPYC, Intel Xeon).", "optB88-vdW single point on a slab in our DFT code, with a search for lower electronic states, 2 runs (84 to 95 atoms): 35 to 152 s each on 16 vCPUs (AMD EPYC, Intel Xeon).", "RPBE single point on a slab in our DFT code, with a search for lower electronic states, 2 runs (84 to 95 atoms): 26 to 66 s each on 16 vCPUs (AMD EPYC).", "searches for saddles and their ends with a learned potential, and not DFT (95 atoms): 48 s on one shared H100.", "rev-vdW-DF2 force constants of an adsorbate by finite differences in our DFT code, 2 runs (95 atoms): 450 to 748 s each on 16 vCPUs (AMD EPYC, Intel Xeon)."]}